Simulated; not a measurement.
{"material": "amorphous Sn₆₅Zn₂₂W₁₃ oxide", "family": "amorphous oxide semiconductors", "design": {"base": "Sn", "second": "Zn", "second_percent": 22, "third": "W", "third_percent": 13, "fourth": null, "fourth_percent": 0}, "nominal_atomic_percent": {"O": 65.64, "Sn": 22.34, "W": 4.47, "Zn": 7.56}, "method": "One cell of this glass, which learned potentials quenched from the melt and DFT then relaxed. One cell's values scatter about the glass's. Springs kept the hot anions from pairing. So fast a quench leaves more disorder than a real glass has, and the composition may really crystallise or unmix. VASP then calculated the cells in r²SCAN+rVV10 at one k-point, without spin. A learned potential proposes how the ions follow a strain or a field, and directions in which it slides are pinned. That can leave one cell's modulus a fifth too high. The moduli are Voigt's averages, an upper bound. Neighbours are counted within 1.32 times the cation's usual distance to its three nearest anions, and their means are over the cations. The mean bond length averages each kind of bond's median. The formation energy is from the elements' crystals and molecules, with no correction. The electrons' responses are plain r²SCAN's. The spectrum is of independent electrons on a finer mesh, with the empty bands raised by HSE06's shift. Tauc's line is fitted where α is 30,000 to 200,000 per cm, and no gap is given where it ends well below the cells' lowest transitions. The index is at 633 nm, from ε∞ in a finite field, with that spectrum's dispersion.", "check_against_measurements": {"summary": "Against measurements on dense films and bulk glasses of oxides and oxynitrides, this method's mean error, and its root-mean-square error in a change, were: density 1% low and 5% (45 cases); Young's modulus 18% low and 21% (29 cases); index 1% high and 3% (34 cases); dielectric constant κ 3% low and 37% (76 cases); Tauc gap 13% low and 23% (31 cases, and 1 with no value). Over amorphous materials of all sorts, they were 1% high and 2% for 50 bond lengths, and 1% high and 13% for 53 coordination numbers. No formation energy or thermal conductivity was compared.", "properties": {"density": {"bar": "met", "least_change_taken_as_resolved": "12%"}, "Young's modulus": {"bar": "missed, with an error in a change of 21% (23% among films), against a bar of 11% and 64% for predicting no change", "least_change_taken_as_resolved": "26%"}, "refractive index": {"bar": "missed, with an error in a change of 4.1% among films, against a bar of 3.5% and 19% for predicting no change", "least_change_taken_as_resolved": "7%"}, "dielectric constant κ": {"bar": "missed, with an error in a change of 37% (45% among films), against a bar of 15% and 90% for predicting no change", "least_change_taken_as_resolved": "57%"}, "mean bond length": {"bar": "missed, with an error in a change of 2.7% among films, against a bar of 2% and 22% for predicting no change", "least_change_taken_as_resolved": "4%"}, "mean coordination number": {"bar": "missed, with an error in a change of 13% (15% among films), against a bar of 10% and 69% for predicting no change", "least_change_taken_as_resolved": "17%"}}}, "atoms_in_the_cell": {"O": 66, "Sn": 22, "W": 5, "Zn": 7}, "density_g_per_cm3": 6.512, "youngs_modulus_gpa": 116.209, "mean_coordination": 5.5, "mean_bond_length_angstrom": 2.034, "formation_energy_ev_per_atom": -1.815, "bulk_modulus_gpa": 109.703, "shear_modulus_gpa": 43.904, "failures": [], "structure_from_the_learned_potential": {"cubic_cell_side_angstrom": 10.895, "positions_angstrom": {"O": [[7.854, 2.124, 9.276], [9.911, 8.402, 10.482], [8.532, 10.122, 5.996], [2.197, 6.175, 9.944], [3.418, 4.656, 4.343], [10.19, 2.198, 4.552], [7.156, 7.421, 10.775], [5.793, 8.992, 1.404], [8.944, 0.057, 3.47], [7.409, 0.158, 0.822], [8.869, 8.518, 2.275], [10.455, 4.386, 6.34], [8.429, 5.637, 5.239], [6.893, 6.096, 2.875], [1.72, 3.454, 8.202], [5.002, 6.33, 9.987], [9.864, 7.656, 5.373], [7.675, 1.653, 5.138], [3.91, 3.966, 9.86], [9.74, 5.735, 2.801], [3.982, 7.234, 1.025], [1.32, 9.384, 9.2], [10.739, 5.901, 0.204], [4.124, 9.188, 9.89], [9.469, 4.237, 8.692], [5.822, 3.753, 4.771], [5.071, 1.127, 9.492], [5.307, 6.397, 5.659], [1.728, 6.81, 5.513], [4.223, 1.412, 1.258], [0.837, 8.551, 3.219], [1.78, 3.924, 0.842], [10.375, 3.307, 1.373], [1.744, 1.49, 2.449], [6.789, 4.693, 8.351], [4.435, 3.317, 7.434], [3.533, 0.652, 7.578], [9.385, 1.602, 6.903], [4.894, 8.886, 6.813], [0.1, 0.042, 0.56], [6.133, 0.324, 3.455], [2.122, 9.067, 6.501], [3.421, 6.075, 7.465], [6.366, 3.378, 10.804], [0.258, 6.654, 8.094], [8.225, 7.202, 7.897], [0.56, 4.222, 3.625], [3.2, 9.863, 1.748], [8.293, 4.799, 0.217], [1.36, 8.389, 0.723], [6.352, 2.499, 2.144], [4.86, 4.866, 1.914], [2.931, 10.506, 4.495], [0.218, 10.593, 5.276], [7.049, 8.628, 4.157], [4.541, 1.811, 4.271], [9.049, 10.261, 8.785], [2.141, 2.222, 5.6], [6.408, 9.204, 9.387], [10.617, 1.977, 9.73], [1.844, 6.002, 2.13], [3.771, 7.458, 3.824], [0.845, 0.84, 7.692], [6.361, 0.107, 7.077], [2.255, 1.123, 10.244], [7.981, 3.532, 3.33]], "Sn": [[8.458, 7.18, 3.777], [3.541, 0.556, 2.877], [4.991, 10.287, 8.312], [6.926, 4.434, 1.645], [5.959, 1.411, 0.373], [10.864, 10.844, 9.385], [9.583, 6.203, 6.906], [3.314, 2.219, 8.928], [8.291, 8.469, 9.396], [10.779, 2.743, 7.8], [7.364, 9.903, 2.491], [3.646, 7.539, 6.034], [0.906, 1.956, 0.646], [2.576, 8.061, 2.289], [5.063, 5.805, 3.8], [0.735, 7.542, 9.91], [3.904, 3.205, 5.543], [0.722, 8.543, 5.165], [4.844, 5.112, 8.415], [2.12, 0.223, 6.224], [3.358, 5.298, 0.474], [9.556, 4.116, 4.445]], "W": [[9.399, 0.508, 5.152], [7.891, 3.872, 9.534], [5.435, 8.068, 10.803], [6.471, 2.172, 3.943], [0.192, 4.965, 1.63]], "Zn": [[1.781, 5.572, 4.145], [1.124, 2.385, 3.955], [10.557, 9.195, 1.492], [1.745, 5.375, 8.185], [7.94, 0.708, 7.892], [6.544, 9.494, 5.807], [2.518, 10.031, 10.785]]}}, "structure_relaxed_by_dft": {"cubic_cell_side_angstrom": 10.876, "positions_angstrom": {"O": [[7.828, 2.108, 9.282], [9.897, 8.402, 10.465], [8.513, 10.092, 5.983], [2.2, 6.163, 9.929], [3.405, 4.658, 4.342], [10.176, 2.187, 4.529], [7.152, 7.417, 10.769], [5.765, 8.984, 1.418], [8.909, 0.055, 3.451], [7.427, 0.147, 0.805], [8.852, 8.5, 2.279], [10.464, 4.374, 6.316], [8.405, 5.616, 5.246], [6.881, 6.088, 2.875], [1.73, 3.439, 8.192], [5.005, 6.332, 9.95], [9.836, 7.634, 5.373], [7.65, 1.633, 5.134], [3.909, 3.967, 9.838], [9.716, 5.734, 2.809], [3.984, 7.197, 1.039], [1.321, 9.373, 9.18], [10.72, 5.908, 0.207], [4.113, 9.168, 9.882], [9.475, 4.237, 8.657], [5.823, 3.752, 4.775], [5.069, 1.126, 9.461], [5.294, 6.371, 5.674], [1.71, 6.8, 5.514], [4.237, 1.38, 1.218], [0.832, 8.535, 3.223], [1.776, 3.908, 0.85], [10.352, 3.301, 1.356], [1.777, 1.473, 2.434], [6.792, 4.678, 8.326], [4.443, 3.314, 7.419], [3.516, 0.649, 7.569], [9.357, 1.613, 6.883], [4.871, 8.867, 6.796], [0.086, 0.048, 0.569], [6.076, 0.321, 3.431], [2.106, 9.056, 6.502], [3.405, 6.069, 7.459], [6.355, 3.394, 10.772], [0.261, 6.652, 8.079], [8.214, 7.185, 7.889], [0.558, 4.202, 3.607], [3.208, 9.837, 1.759], [8.279, 4.809, 0.21], [1.365, 8.38, 0.725], [6.368, 2.484, 2.12], [4.851, 4.838, 1.92], [2.952, 10.492, 4.497], [0.213, 10.579, 5.254], [7.017, 8.6, 4.15], [4.529, 1.84, 4.244], [9.024, 10.251, 8.764], [2.127, 2.23, 5.604], [6.385, 9.167, 9.359], [10.586, 1.984, 9.711], [1.824, 5.988, 2.125], [3.768, 7.444, 3.829], [0.831, 0.829, 7.673], [6.33, 0.117, 7.056], [2.245, 1.126, 10.221], [7.973, 3.523, 3.325]], "Sn": [[8.439, 7.169, 3.781], [3.587, 0.546, 2.87], [4.972, 10.261, 8.293], [6.906, 4.436, 1.64], [5.983, 1.411, 0.349], [10.839, 10.827, 9.372], [9.564, 6.172, 6.908], [3.324, 2.216, 8.919], [8.275, 8.459, 9.382], [10.773, 2.732, 7.778], [7.338, 9.881, 2.483], [3.625, 7.523, 6.024], [0.903, 1.949, 0.652], [2.572, 8.044, 2.291], [5.057, 5.789, 3.806], [0.742, 7.537, 9.894], [3.889, 3.206, 5.539], [0.705, 8.533, 5.167], [4.848, 5.111, 8.385], [2.11, 0.224, 6.209], [3.348, 5.274, 0.478], [9.546, 4.105, 4.441]], "W": [[9.372, 0.514, 5.137], [7.896, 3.865, 9.514], [5.42, 8.052, 10.79], [6.463, 2.183, 3.927], [0.185, 4.965, 1.636]], "Zn": [[1.755, 5.556, 4.153], [1.139, 2.364, 3.932], [10.539, 9.184, 1.505], [1.734, 5.36, 8.173], [7.91, 0.721, 7.868], [6.518, 9.491, 5.789], [2.523, 10.03, 10.782]]}}, "run_times": ["melt and quench on the learned potential PET-MAD-S 1.6, 6 runs (98 to 101 atoms): 2,464 to 4,513 s each on 16 vCPUs (AMD EPYC, Intel Xeon).", "r²SCAN+rVV10 relaxation in VASP, 6 runs (98 to 101 atoms): 621 to 4,725 s each on 16 vCPUs (AMD EPYC, Intel Xeon).", "r²SCAN response to a field in VASP, 4 runs (98 to 101 atoms): 1,622 to 4,063 s each on 16 vCPUs (AMD EPYC, Intel Xeon).", "r²SCAN+rVV10 force constants in VASP, 4 runs (98 to 101 atoms): 1,550 to 1,923 s each on 16 vCPUs (AMD EPYC, Intel Xeon).", "r²SCAN+rVV10 elastic constants in VASP, 6 runs (98 to 101 atoms): 2,405 to 3,681 s each on 16 vCPUs (AMD EPYC, Intel Xeon).", "HSE06 levels in VASP, 4 runs (98 to 101 atoms): 222 to 338 s each on 16 vCPUs (AMD EPYC, Intel Xeon).", "r²SCAN optical spectrum in VASP, 4 runs (98 to 101 atoms): 1,367 to 2,118 s each on 16 vCPUs (AMD EPYC, Intel Xeon)."]}